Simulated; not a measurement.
{"formula": "Tl2CdGeTe4", "space_group": "I-42m", "property": "Pockels effect", "method": {"name": "r²SCAN perturbation theory for χ⁽²⁾, the Raman tensors and the Born charges, and r²SCAN+rVV10 finite displacements for the vibrations at Γ, in a clamped cell at 0 K and at low optical frequency", "program": "The DFT code, with our own scripts for combining those by Veithen, Gonze and Ghosez's formula", "known_error": "The error of these figures isn't known, since our tests against measurement counted no such run."}, "notes": ["The values leave out spin–orbit coupling."], "caution": "Some of these results are doubtful; see the notes after them.", "structure": {"cell": {"a": 8.443, "c": 7.102}, "sites": [["Tl", "4c", 0, 0.5, 0], ["Cd", "2a", 0, 0, 0], ["Ge", "2b", 0, 0, 0.5], ["Te", "8i", 0.174, 0.174, 0.2753]], "relaxed_in": "r²SCAN+rVV10", "starting_structure": "a measured one from the Crystallography Open Database"}, "values": {"largest_r_pm_per_V": null, "largest_n3r_pm_per_V": null, "largest_n3r_over_the_permittivity_along_the_field_pm_per_V": null}, "ground_state": {"method": "r²SCAN+rVV10", "program": "dft", "energy_above_hull_meV_per_atom": 0, "magnetic_order": "none"}, "notes_on_the_results": {"notes": ["This run failed a check, so its figures are only in these notes, as calculated, and aren't given as values. In r²SCAN+rVV10 the least direct gap is only 0.55 eV, under our limit of 0.7 eV, below which a response of third order depends strongly on the gap, and may not be converged.", "The electrons' response keeps r²SCAN's own gap, which is about 0.8 eV on its k-mesh, though a mesh can miss the band edges. The cell is clamped, as above its acoustic resonances, so the part that a piezoelectric strain adds is left out.", "r in pm/V, with its electrons' and its ions' parts in brackets, and x, y and z along a, b and c: r₄₁ = +4.73 (+2.94, +1.78), r₆₃ = +1.81 (+3.10, −1.29), and symmetry gives the rest.", "The largest coefficient for any polarisation of the light and direction of the field is 4.82 pm/V, for light polarised at θ = 46° from z and φ = 45° from x, and a field at θ = 79° from z and φ = 45° from x. The clamped permittivity along that field is 23.9.", "Of that coefficient, taken as positive, the electrons give +3.20 pm/V and the ions +1.62. The ions' largest parts come from the vibrations at 49 cm⁻¹ (−2.98 pm/V, with its kinetic energy 52% on Te, 23% on Tl, 15% on Ge and 10% on Cd), 85 cm⁻¹ (+1.89 pm/V, with 87% on Te) and 40 cm⁻¹ (+1.54 pm/V, with 48% on Tl, 27% on Cd and 25% on Te).", "The electrons' refractive index n at low frequency is 3.423 for light polarised across c and 3.512 along it. A field E changes the refractive index n by −n³rE/2.", "The product n³r reaches 201 pm/V, for about the same light and field as r.", "The ratio of n³r to the clamped permittivity along the field reaches 8.45 pm/V, for about the same light and field as r.", "The remaining notes are on the crystal's structure and ground state.", "In r²SCAN+rVV10, a gap as narrow as this crystal's is often half the real one, or less."]}, "run_times": {"this_property": ["r²SCAN DFPT Raman tensors and χ⁽²⁾ with their ground state (8 atoms, 4×4×4 k-mesh, 8×8×8 k-mesh for the density and further k-points of its own for the field's response): 7.8 min on 16 vCPUs (AMD EPYC).", "r²SCAN+rVV10 finite-difference Γ-point phonons with their ground state, 2 runs (8 atoms): 90 s (192 k-points) and 4.0 min (9×9×9 k-mesh) on 16 vCPUs (AMD EPYC).", "r²SCAN DFPT permittivity and Born charges with their ground state (8 atoms, 192 k-points, further k-points of its own for the field's response): 3.6 min on 4 vCPUs (Intel Xeon 6975P-C).", "Together these used 3.8 vCPU-hours."]}}